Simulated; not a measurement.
{"formula": "KNaBr2", "space_group": "R-3m", "property": "spin–orbit splittings at the band edges", "method": {"name": "r²SCAN with spin–orbit coupling", "program": "dft", "known_error": "In our tests on 11 semiconductors with no atom heavier than tellurium, r²SCAN's split-off energies were typically 5% under the measured ones (in Carrier and Wei, arXiv:cond-mat/0403409), while its gaps are usually too narrow, and its spin splittings have had only one test against measurement (Sakano et al., arXiv:1205.3005)."}, "notes": ["The bands, and so the gap, were made self-consistent with spin–orbit coupling, with no atom moved.", "The crystal has an inversion, which with time reversal keeps every level twofold, so no band's spins are split.", "The remaining notes are on the crystal's structure and ground state.", "The gap of a halide in r²SCAN+rVV10 is typically 25 to 35% too narrow, by our tests."], "values": {"r²SCAN_gap_without_the_coupling_eV": 5.04, "r²SCAN_gap_with_the_coupling_eV": 4.88, "valence_top_at": "Γ", "conduction_bottom_at": "Γ", "valence_spin_splitting_meV": 0, "valence_spin_splitting_coefficient_α_eV_Å": 0, "conduction_spin_splitting_meV": 0, "conduction_spin_splitting_coefficient_α_eV_Å": 0}, "structure": {"cell": {"a": 4.373, "c": 21.778}, "sites": [["K", "3a", 0, 0, 0], ["Na", "3b", 0, 0, 0.5], ["Br", "6c", 0, 0, 0.2411]], "relaxed_in": "r²SCAN+rVV10", "starting_structure": "a calculated one from the Alexandria database"}, "ground_state": {"method": "r²SCAN+rVV10", "program": "dft", "energy_above_hull_meV_per_atom": 13, "magnetic_order": "none"}, "notes_on_the_results": {"notes": ["Without the coupling, the valence edge at Γ has three levels within 5.7 meV. With it, the second pair of levels there lies 3.6 meV lower than the first, and the third 344 meV lower. The closest fit to one threefold level has a split-off energy of 342 meV. That doesn't count as a value, since without the coupling another level lies 332 meV lower, and the coupling here may be strong enough to mingle the two.", "Without the coupling, the conduction edge isn't a threefold level that lies clear of the other bands, so it gets no split-off energy."]}, "run_times": {"this_property": ["r²SCAN single point, 2 runs (4 atoms): 4 s (108 k-points) and 7 s (392 k-points) on 4 vCPUs (Intel Xeon).", "r²SCAN single point with band energies, 2 runs (4 atoms, 108 k-points): 5 s (bands at 3 k-points) and 7 s (bands at 68 k-points) on 4 vCPUs (Intel Xeon).", "r²SCAN+SOC single point with band energies (4 atoms, 108 k-points, with a search for the band edges over many further k-points): 7 s on 16 vCPUs (Intel Xeon).", "Together these used 3.4 vCPU-minutes."]}}